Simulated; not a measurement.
{"material": "amorphous Ga₉₁In₉ oxide", "family": "amorphous oxide semiconductors", "design": {"base": "Ga", "second": "In", "second_percent": 9, "third": null, "third_percent": 0, "fourth": null, "fourth_percent": 0}, "nominal_atomic_percent": {"Ga": 36.4, "In": 3.6, "O": 60.0}, "method": "One cell of this glass, which learned potentials quenched from the melt and DFT then relaxed. One cell's values scatter about the glass's. Springs kept the hot anions from pairing. So fast a quench leaves more disorder than a real glass has, and the composition may really crystallise or unmix. VASP then calculated the cells in r²SCAN+rVV10 at one k-point, without spin. A cell counts as relaxed if no force is over 0.15 eV/Å. A learned potential proposes how the ions follow a strain or a field, and directions in which it slides are pinned. That can leave one cell's modulus a fifth too high. The moduli are Voigt's averages, an upper bound. Neighbours are counted within 1.32 times the cation's usual distance to its three nearest anions, and their means are over the cations. The mean bond length averages each kind of bond's median. The formation energy is from the elements' crystals and molecules, whose runs had their own cutoff and k-meshes, with no correction. The electrons' responses are plain r²SCAN's. The spectrum is of independent electrons on a finer mesh, with the empty bands raised by HSE06's shift. Tauc's line is fitted where α is 30,000 to 200,000 per cm, and no gap is given where it ends well below the cells' lowest transitions. The index is at 633 nm, from ε∞ in a finite field, with that spectrum's dispersion.", "check_against_measurements": {"summary": "Against measurements on dense films and bulk glasses of oxides and oxynitrides, this method's mean error, and its root-mean-square error in a change, were: density 1% low and 5% (45 cases); Young's modulus 18% low and 21% (29 cases); index 1% high and 3% (34 cases); dielectric constant κ 3% low and 37% (76 cases); Tauc gap 13% low and 23% (31 cases, and 1 with no value). Over amorphous materials of all sorts, they were 1% high and 2% for 50 bond lengths, and 1% high and 13% for 53 coordination numbers. No formation energy or thermal conductivity was compared.", "properties": {"density": {"bar": "met", "least_change_taken_as_resolved": "12%"}, "Young's modulus": {"bar": "missed, with an error in a change of 21% (23% among films), against a bar of 11% and 64% for predicting no change", "least_change_taken_as_resolved": "26%"}, "refractive index": {"bar": "missed, with an error in a change of 4.1% among films, against a bar of 3.5% and 19% for predicting no change", "least_change_taken_as_resolved": "7%"}, "dielectric constant κ": {"bar": "missed, with an error in a change of 37% (45% among films), against a bar of 15% and 90% for predicting no change", "least_change_taken_as_resolved": "57%"}, "mean bond length": {"bar": "missed, with an error in a change of 2.7% among films, against a bar of 2% and 22% for predicting no change", "least_change_taken_as_resolved": "4%"}, "mean coordination number": {"bar": "missed, with an error in a change of 13% (15% among films), against a bar of 10% and 69% for predicting no change", "least_change_taken_as_resolved": "17%"}}}, "atoms_in_the_cell": {"Ga": 36, "In": 4, "O": 60}, "density_g_per_cm3": 5.443, "youngs_modulus_gpa": 111.038, "mean_coordination": 4.65, "mean_bond_length_angstrom": 1.924, "formation_energy_ev_per_atom": -1.978, "static_dielectric_constant": 11.299, "refractive_index": 1.92, "bulk_modulus_gpa": 101.583, "shear_modulus_gpa": 42.129, "electronic_dielectric_constant": 3.567, "hse06_gap_between_levels_at_gamma_ev": 3.333, "failures": [], "structure_from_the_learned_potential": {"cubic_cell_side_angstrom": 10.646, "positions_angstrom": {"Ga": [[6.309, 8.403, 6.933], [9.777, 2.199, 2.907], [6.877, 1.906, 5.771], [7.346, 5.36, 6.102], [3.659, 4.718, 10.239], [9.947, 8.033, 2.508], [8.69, 2.587, 7.999], [1.135, 2.983, 8.425], [3.47, 8.039, 5.597], [4.209, 0.259, 1.039], [4.003, 7.529, 0.842], [1.756, 5.284, 6.412], [2.191, 9.019, 2.892], [9.605, 5.49, 7.863], [4.393, 3.269, 2.464], [5.323, 6.867, 3.922], [6.514, 0.549, 9.324], [10.061, 5.271, 4.373], [9.119, 9.076, 10.033], [7.204, 7.377, 1.531], [6.871, 1.43, 1.759], [2.533, 0.262, 6.551], [7.359, 4.369, 3.323], [3.998, 9.2, 8.913], [6.558, 6.85, 9.077], [1.219, 3.492, 0.957], [7.527, 10.099, 3.723], [3.718, 1.743, 9.013], [4.607, 3.852, 5.948], [10.587, 10.455, 4.684], [9.529, 1.311, 10.621], [8.694, 10.203, 6.963], [6.043, 3.787, 8.271], [1.653, 10.41, 10.638], [10.59, 6.247, 10.479], [4.613, 0.296, 4.006]], "In": [[2.139, 2.769, 4.532], [2.137, 5.651, 2.868], [7.764, 4.285, 0.225], [0.958, 8.465, 7.738]], "O": [[7.01, 9.958, 7.612], [8.11, 0.01, 10.139], [9.247, 5.8, 5.913], [10.156, 2.175, 9.008], [5.711, 1.131, 0.327], [0.063, 6.64, 3.362], [9.678, 9.264, 8.205], [0.303, 1.572, 4.238], [9.355, 5.045, 9.782], [0.115, 6.778, 8.672], [8.257, 2.403, 0.809], [7.196, 3.562, 5.049], [5.21, 7.911, 8.348], [3.404, 9.386, 4.2], [7.127, 2.324, 8.958], [0.081, 2.113, 1.288], [3.57, 6.537, 4.362], [6.304, 3.183, 2.324], [8.112, 4.277, 7.602], [5.438, 7.354, 2.118], [6.017, 10.408, 2.594], [4.781, 0.288, 8.63], [2.12, 3.486, 2.563], [5.427, 8.116, 5.368], [7.475, 6.965, 7.42], [7.73, 5.612, 1.807], [8.88, 9.799, 5.125], [1.962, 3.714, 9.916], [7.503, 7.819, 10.376], [8.553, 1.421, 6.595], [3.365, 9.323, 7.001], [3.323, 1.186, 5.209], [10.501, 10.377, 0.028], [0.844, 5.302, 1.091], [0.873, 10.107, 6.23], [8.377, 0.964, 2.934], [2.135, 9.227, 9.296], [0.4, 9.349, 3.266], [6.27, 0.377, 4.976], [4.011, 4.7, 1.395], [2.004, 7.095, 6.48], [9.256, 3.939, 3.337], [3.636, 6.504, 10.03], [2.51, 7.486, 1.947], [8.157, 8.513, 2.699], [2.207, 1.543, 7.895], [4.122, 3.764, 4.216], [2.871, 3.864, 6.586], [5.496, 2.479, 6.865], [2.494, 10.198, 1.606], [5.607, 5.099, 6.88], [2.888, 1.18, 10.537], [4.093, 1.434, 2.579], [4.438, 3.407, 9.183], [6.831, 5.922, 4.312], [4.482, 9.18, 0.133], [1.167, 4.719, 4.712], [0.429, 4.338, 7.406], [6.309, 5.132, 9.66], [10.011, 7.838, 0.629]]}}, "structure_relaxed_by_dft": {"cubic_cell_side_angstrom": 10.623, "positions_angstrom": {"Ga": [[6.321, 8.403, 6.909], [9.734, 2.187, 2.853], [6.872, 1.899, 5.756], [7.316, 5.351, 6.068], [3.674, 4.739, 10.193], [9.92, 8.0, 2.51], [8.708, 2.608, 7.979], [1.169, 2.998, 8.352], [3.455, 8.003, 5.59], [4.213, 0.265, 1.061], [3.992, 7.521, 0.837], [1.723, 5.263, 6.394], [2.169, 8.991, 2.892], [9.547, 5.518, 7.842], [4.364, 3.292, 2.458], [5.31, 6.865, 3.903], [6.509, 0.55, 9.293], [10.047, 5.241, 4.358], [9.103, 9.049, 10.028], [7.191, 7.364, 1.516], [6.853, 1.417, 1.764], [2.518, 0.251, 6.54], [7.346, 4.369, 3.299], [3.988, 9.173, 8.897], [6.544, 6.842, 9.056], [1.26, 3.446, 0.914], [7.488, 10.046, 3.729], [3.719, 1.748, 8.996], [4.556, 3.838, 5.973], [10.538, 10.433, 4.671], [9.524, 1.299, 10.584], [8.7, 10.191, 6.966], [6.06, 3.794, 8.25], [1.656, 10.406, 0.015], [10.567, 6.207, 10.461], [4.595, 0.279, 4.011]], "In": [[2.123, 2.715, 4.465], [2.135, 5.629, 2.849], [7.731, 4.247, 0.226], [0.965, 8.448, 7.736]], "O": [[7.006, 9.963, 7.615], [8.097, 0.016, 10.135], [9.221, 5.799, 5.885], [10.168, 2.177, 8.993], [5.706, 1.147, 0.32], [0.09, 6.62, 3.364], [9.663, 9.229, 8.201], [0.279, 1.573, 4.218], [9.3, 5.041, 9.75], [0.135, 6.757, 8.658], [8.288, 2.398, 0.868], [7.184, 3.554, 5.023], [5.208, 7.902, 8.31], [3.381, 9.359, 4.208], [7.152, 2.338, 8.973], [0.126, 2.067, 1.273], [3.556, 6.514, 4.346], [6.28, 3.188, 2.297], [8.056, 4.277, 7.574], [5.424, 7.344, 2.103], [5.975, 10.358, 2.587], [4.768, 0.286, 8.602], [2.171, 3.447, 2.517], [5.423, 8.113, 5.346], [7.487, 6.954, 7.405], [7.72, 5.601, 1.788], [8.843, 9.756, 5.131], [1.98, 3.745, 9.849], [7.484, 7.829, 10.347], [8.555, 1.429, 6.579], [3.337, 9.283, 6.995], [3.317, 1.186, 5.207], [10.48, 10.328, 0.052], [0.838, 5.25, 1.095], [0.847, 10.085, 6.222], [8.342, 0.937, 2.95], [2.128, 9.214, 9.296], [0.379, 9.332, 3.255], [6.249, 0.358, 4.981], [4.008, 4.751, 1.39], [1.968, 7.077, 6.446], [9.236, 3.927, 3.308], [3.633, 6.528, 9.972], [2.487, 7.467, 1.928], [8.13, 8.482, 2.712], [2.197, 1.506, 7.891], [4.086, 3.762, 4.232], [2.834, 3.847, 6.664], [5.496, 2.472, 6.867], [2.494, 10.202, 1.637], [5.576, 5.109, 6.861], [2.881, 1.215, 10.538], [4.099, 1.447, 2.597], [4.46, 3.402, 9.173], [6.822, 5.923, 4.29], [4.479, 9.178, 0.138], [1.178, 4.665, 4.683], [0.365, 4.324, 7.359], [6.281, 5.133, 9.659], [9.982, 7.798, 0.639]]}}, "run_times": ["melt and quench on the learned potential PET-MAD-S 1.6 (with VASP's single points, to correct its pressure), 6 runs (100 atoms): 2,172 to 3,222 s each on 16 vCPUs (AMD EPYC, Intel Xeon).", "r²SCAN+rVV10 relaxation in VASP, 6 runs (100 atoms): 636 to 1,522 s each on 16 vCPUs (AMD EPYC, Intel Xeon).", "r²SCAN response to a field in VASP, 4 runs (100 atoms): 1,965 to 2,255 s each on 16 vCPUs (AMD EPYC, Intel Xeon).", "r²SCAN+rVV10 force constants in VASP, 4 runs (100 atoms): 1,498 to 2,536 s each on 16 vCPUs (AMD EPYC).", "r²SCAN+rVV10 elastic constants in VASP, 6 runs (100 atoms): 1,906 to 3,358 s each on 16 vCPUs (AMD EPYC, Intel Xeon).", "HSE06 levels in VASP, 4 runs (100 atoms): 310 to 449 s each on 16 vCPUs (AMD EPYC, Intel Xeon).", "r²SCAN optical spectrum in VASP, 4 runs (100 atoms): 1,404 to 2,207 s each on 16 vCPUs (AMD EPYC, Intel Xeon)."]}